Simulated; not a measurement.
{"formula": "Sc2Ti2N3", "space_group": "C2/m", "property": "electron–phonon coupling and superconductivity", "method": {"name": "Harmonic phonons and their coupling to the electrons by linear response in r²SCAN, without spin–orbit coupling, and then the isotropic Eliashberg equations, with an assumed μ* of 0.13, the conventional value (arXiv:cond-mat/9604124), which we take at the phonons' root mean square energy", "program": "dft", "known_error": "In our tests on 39 superconductors it gave 0.3 to 5.5 times the measured transition temperature, and typically 1.3 times, on 20 its λ was typically 1.5 times the value inferred from experiment, and a few metals that hardly superconduct, or don't, got transitions of up to 12 K."}, "notes": ["The mesh of phonons stands for a supercell 12 Å wide. The electrons' smearing of 0.4 eV, with which the phonons were calculated, can hide a weak charge-density wave. For the sums over the Fermi surface, the phonons and their coupling were interpolated onto a much denser mesh.", "A transition temperature of zero means that none was found down to 0.1 K.", "Our own script gets the gap at 0 K, which is Δ and not 2Δ, from the isotropic transition by Mitrović's fit, the coherence length from that gap, and the penetration depth from λ and the plasma energy, as means over directions for a crystal without defects."], "caution": "Some of these results are doubtful; see the notes after them.", "values": {"electron_phonon_coupling_lambda": 0.34, "lambda_by_the_element_that_moves": {"Sc": 0.11, "Ti": 0.12, "N": 0.11}, "three_lowest_branches_share_of_lambda_percent": 19, "most_strongly_coupled_share_of_the_zone_that_gives_half_of_lambda_percent": 41, "superconducting_temperature_K": 0.16, "superconducting_temperature_at_other_mu_star_K": {"0.10": 0.6, "0.16": 0}, "superconducting_temperature_anisotropic_K": 1.1, "superconducting_temperature_by_mcmillans_formula_K": 0.19, "superconducting_temperature_by_allen_and_dynes_formula_K": 0.19, "superconducting_gap_meV": 0.025, "gap_spread_percent": 190, "london_penetration_depth_nm": 86, "coherence_length_nm": 1800, "sommerfeld_coefficient_with_phonon_enhancement_mJ_per_K2_per_mol_of_formula_units": 9.0, "states_of_both_spins_at_fermi_level_per_eV_per_atom": 0.41, "plasma_energy_eV": 2.7, "root_mean_square_fermi_speed_1e6_m_per_s": 0.28, "coupling_weighted_logarithmic_mean_phonon_energy_meV": 40, "coupling_weighted_root_mean_square_phonon_energy_meV": 46, "lambda_times_mean_square_phonon_energy_meV2": 710, "phonon_energy_below_which_half_of_lambda_lies_meV": 39, "highest_phonon_energy_meV": 77}, "structure": {"cell": {"a": 10.532, "b": 3.128, "c": 5.279, "beta": 105.12}, "sites": [["Sc", "4i", 0.3814, 0, 0.143], ["Ti", "4i", 0.1427, 0, 0.3505], ["N", "2a", 0, 0, 0], ["N", "4i", 0.2488, 0, 0.7427]], "relaxed_in": "r²SCAN", "starting_structure": "a calculated one from the Alexandria database"}, "ground_state": {"method": "r²SCAN", "program": "dft", "energy_above_hull_meV_per_atom": 41, "magnetic_order": "none"}, "notes_on_the_results": {"notes": ["The density of states is averaged over much less than 0.1 eV, and a mean over that range differs from it.", "The anisotropic transition temperature is from equations that let the gap vary over the Fermi surface, and follow the density of states away from the Fermi level. At a quarter of that temperature, the middle 90% of the states at the Fermi level have gaps of 0.02 to 0.20 meV, a spread of 194% of their mean.", "With an eighth of the points on the mesh for the Fermi surface, λ comes out 2% lower, and the transition within 0.1 K. The full mesh's density of states is within 3% of the converged one. The phonons' own mesh wasn't refined. At q = (0, 0, 0.5), q = (0.5, 0.5, 0) and q = (1, 0, −0.5) in the reciprocal axes of the cell that is given, where a distortion would double the primitive cell, the phonons are merely interpolated, so an instability there could be missed.", "The anisotropic transition temperature is over three times the isotropic one. It and the gaps' spread may rest on the coupling between a few states, which the mesh may not resolve."]}, "run_times": {"this_property": ["r²SCAN single point (7 atoms, 120 k-points): 3 s on 4 vCPUs (AMD EPYC 9R45).", "r²SCAN single point (7 atoms, 1,024 k-points): 4 s on 16 vCPUs (AMD EPYC).", "r²SCAN relaxation (7 atoms, 432 k-points, 3 steps): 9 s on 4 vCPUs (Intel Xeon 6975P-C).", "r²SCAN DFPT electron–phonon coupling with its ground state, Boltzmann resistivity and Eliashberg equations (7 atoms, 432 k-points, 16-point q-mesh, 8,192-point fine k- and q-mesh): 2.0 h on 60 vCPUs (Intel Xeon).", "Together these used 122 vCPU-hours."]}}